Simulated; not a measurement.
{"material": "amorphous Ta₀.₉Be₀.₁O₂.₃₅ on GaN", "family": "amorphous insulators on GaN and silicon carbide", "design": {"channel": "GaN", "host": "Ta", "guest": "Be", "share": 0.1, "nitrogen": 0}, "what": "one periodic stack of amorphous Ta₀.₉Be₀.₁O₂.₃₅ and GaN(0001), with two interfaces", "formula": "Be3Ga120Ta28H18N120O82", "method": "Quenched from the melt with the learned potential PET-MAD, and partly relaxed in r²SCAN with the channel's inner planes held. The barriers use this stack's line-up, HSE06 edges for the channel, and dielectric-dependent PBE0 edges for the vibrating glass. The channel is two mirrored halves, whose backs are capped with hydrogen and face each other across a gap.", "check_against_measurements": {"summary": "Barriers for holes were compared with 18 photoemission values from three groups, mostly of simple oxides on GaN. A change of insulator within one group's values was 0.63 eV off, against 1.03 eV for predicting no change, but among the metal oxides alone it was hardly better than predicting no change. Barriers for electrons failed the same check (1.6 eV off, no better than no change), and oxynitrides, the interface's own dipole and the other properties are unchecked.", "properties": {"barrier for holes": {"bar": "missed, with an error in a change of 0.63 eV, where 0.5 was allowed and predicting no change gives 1.03", "least_change_taken_as_resolved": "0.65 eV"}}, "failed": {"barrier for electrons": "an error in a change of 1.63 eV, against a bar of 0.50 and 1.60 for predicting no change"}}, "known_limit": "Against 12 measured cases on GaN and SiC, ten of this method's conduction edges were within about 0.8 eV, as often high as low. MgO's was about 3 eV too low, and that of an oxide of Al and Ti 1.5 eV too high. So a change in the barrier for electrons between insulators was no better than predicting none.", "caveats": ["By our own rule, a cell is partly crystallised if its cations' strongest Bragg peak is over half a perfect crystal's. Glassy ones have 0.15 to 0.4 of it, and some lie between.", "The hybrid's gaps of these glasses can miss those of real films by about 2 eV either way. Silica's is 9.9 eV against a measured 8.9 (Afanas'ev and Stesmans, 2000), and MgO's barriers on GaN are 2.3 eV for holes and 0.1 for electrons, against a measured 1.2 and 2.8 (Supardan and colleagues, 2019)."], "against_photoemission": "This very pair wasn't compared. In the check's Ta₂O₅ on GaN, the insulator's conduction edge over the channel's valence edge is 0.78 eV above one group's measured value, and the barrier for holes is 0.44 eV above one group's measured value. This design may miss by another amount.", "quench_ps": 13.8, "partly_crystallised": false, "strongest_bragg_peak_of_the_cations": 0.282, "barriers_ev": {"electrons": 1.56, "holes": 0.751}, "r2scan_gap_at_one_k_point_ev": 2.138, "largest_force_left_ev_angstrom": 0.317, "structure_from_learned_potential": {"lattice_angstrom": [[9.567, 5.524, 0.0], [-9.567, 5.524, 0.0], [0.0, 0.0, 46.886]], "sites_fractional": [["Ga", 0.011, 0.506, 0.5992], ["Ga", 0.1736, 0.8337, 0.5996], ["Ga", 0.0034, 0.0052, 0.5974], ["Ga", 0.1753, 0.3411, 0.5951], ["Ga", 0.3421, 0.6701, 0.5984], ["Ga", 0.3354, 0.1737, 0.598], ["Ga", 0.5044, 0.5027, 0.5989], ["Ga", 0.671, 0.8371, 0.5992], ["Ga", 0.5043, 0.0051, 0.597], ["Ga", 0.6753, 0.3461, 0.5983], ["Ga", 0.84, 0.6764, 0.5986], ["Ga", 0.8404, 0.172, 0.5967], ["N", 0.175, 0.6695, 0.5847], ["N", 0.3349, 0.0049, 0.5854], ["N", 0.1673, 0.1696, 0.5836], ["N", 0.3431, 0.5072, 0.5833], ["N", 0.507, 0.8389, 0.5844], ["N", 0.5054, 0.3377, 0.5846], ["N", 0.6705, 0.67, 0.5849], ["N", 0.8345, 0.0025, 0.5843], ["N", 0.6725, 0.1753, 0.5859], ["N", 0.8462, 0.5107, 0.5852], ["N", 0.0095, 0.8394, 0.5854], ["N", 0.0053, 0.3399, 0.5837], ["Ga", 0.1677, 0.6667, 0.5432], ["Ga", 0.3327, 0.0003, 0.5434], ["Ga", 0.1665, 0.1665, 0.5424], ["Ga", 0.3354, 0.5017, 0.5424], ["Ga", 0.5011, 0.8335, 0.543], ["Ga", 0.5006, 0.3342, 0.5431], ["Ga", 0.6668, 0.6669, 0.5434], ["Ga", 0.8328, 0.9996, 0.5429], ["Ga", 0.6673, 0.1681, 0.5433], ["Ga", 0.8357, 0.5019, 0.5434], ["Ga", 0.0015, 0.8338, 0.5434], ["Ga", 0.0007, 0.3349, 0.5425], ["N", 0.0, 0.5, 0.5294], ["N", 0.1667, 0.8333, 0.5294], ["N", 0.0, 0.0, 0.5294], ["N", 0.1667, 0.3333, 0.5294], ["N", 0.3333, 0.6667, 0.5294], ["N", 0.3333, 0.1667, 0.5294], ["N", 0.5, 0.5, 0.5294], ["N", 0.6667, 0.8333, 0.5294], ["N", 0.5, 0.0, 0.5294], ["N", 0.6667, 0.3333, 0.5294], ["N", 0.8333, 0.6667, 0.5294], ["N", 0.8333, 0.1667, 0.5294], ["Ga", 0.0, 0.5, 0.4876], ["Ga", 0.1667, 0.8333, 0.4876], ["Ga", 0.0, 0.0, 0.4876], ["Ga", 0.1667, 0.3333, 0.4876], ["Ga", 0.3333, 0.6667, 0.4876], ["Ga", 0.3333, 0.1667, 0.4876], ["Ga", 0.5, 0.5, 0.4876], ["Ga", 0.6667, 0.8333, 0.4876], ["Ga", 0.5, 0.0, 0.4876], ["Ga", 0.6667, 0.3333, 0.4876], ["Ga", 0.8333, 0.6667, 0.4876], ["Ga", 0.8333, 0.1667, 0.4876], ["N", 0.1667, 0.6667, 0.474], ["N", 0.3333, 1.0, 0.474], ["N", 0.1667, 0.1667, 0.474], ["N", 0.3333, 0.5, 0.474], ["N", 0.5, 0.8333, 0.474], ["N", 0.5, 0.3333, 0.474], ["N", 0.6667, 0.6667, 0.474], ["N", 0.8333, 1.0, 0.474], ["N", 0.6667, 0.1667, 0.474], ["N", 0.8333, 0.5, 0.474], ["N", 0.0, 0.8333, 0.474], ["N", 1.0, 0.3333, 0.474], ["Ga", 0.1667, 0.6667, 0.4322], ["Ga", 0.3333, 1.0, 0.4322], ["Ga", 0.1667, 0.1667, 0.4322], ["Ga", 0.3333, 0.5, 0.4322], ["Ga", 0.5, 0.8333, 0.4322], ["Ga", 0.5, 0.3333, 0.4322], ["Ga", 0.6667, 0.6667, 0.4322], ["Ga", 0.8333, 1.0, 0.4322], ["Ga", 0.6667, 0.1667, 0.4322], ["Ga", 0.8333, 0.5, 0.4322], ["Ga", 0.0, 0.8333, 0.4322], ["Ga", 1.0, 0.3333, 0.4322], ["N", 0.0, 0.5, 0.4186], ["N", 0.1667, 0.8333, 0.4186], ["N", 0.0, 0.0, 0.4186], ["N", 0.1667, 0.3333, 0.4186], ["N", 0.3333, 0.6667, 0.4186], ["N", 0.3333, 0.1667, 0.4186], ["N", 0.5, 0.5, 0.4186], ["N", 0.6667, 0.8333, 0.4186], ["N", 0.5, 0.0, 0.4186], ["N", 0.6667, 0.3333, 0.4186], ["N", 0.8333, 0.6667, 0.4186], ["N", 0.8333, 0.1667, 0.4186], ["Ga", 0.0, 0.5, 0.3769], ["Ga", 0.1667, 0.8333, 0.3769], ["Ga", 0.0, 0.0, 0.3769], ["Ga", 0.1667, 0.3333, 0.3769], ["Ga", 0.3333, 0.6667, 0.3769], ["Ga", 0.3333, 0.1667, 0.3769], ["Ga", 0.5, 0.5, 0.3769], ["Ga", 0.6667, 0.8333, 0.3769], ["Ga", 0.5, 0.0, 0.3769], ["Ga", 0.6667, 0.3333, 0.3769], ["Ga", 0.8333, 0.6667, 0.3769], ["Ga", 0.8333, 0.1667, 0.3769], ["N", 0.1667, 0.6667, 0.3632], ["N", 0.3333, 1.0, 0.3632], ["N", 0.1667, 0.1667, 0.3632], ["N", 0.3333, 0.5, 0.3632], ["N", 0.5, 0.8333, 0.3632], ["N", 0.5, 0.3333, 0.3632], ["N", 0.6667, 0.6667, 0.3632], ["N", 0.8333, 1.0, 0.3632], ["N", 0.6667, 0.1667, 0.3632], ["N", 0.8333, 0.5, 0.3632], ["N", 0.0, 0.8333, 0.3632], ["N", 1.0, 0.3333, 0.3632], ["H", 0.3333, 1.0, 0.3414], ["H", 0.1667, 0.1667, 0.3414], ["H", 0.3333, 0.5, 0.3414], ["H", 0.5, 0.8333, 0.3414], ["H", 0.6667, 0.6667, 0.3414], ["H", 0.6667, 0.1667, 0.3414], ["H", 0.8333, 0.5, 0.3414], ["H", 0.0, 0.8333, 0.3414], ["H", 1.0, 0.3333, 0.3414], ["Ga", 0.0008, 0.4956, 0.001], ["Ga", 0.1623, 0.8285, 0.0002], ["Ga", 0.9983, 0.996, 0.0009], ["Ga", 0.1662, 0.3313, 0.0002], ["Ga", 0.3337, 0.6654, 0.001], ["Ga", 0.3284, 0.1624, 0.999], ["Ga", 0.5, 0.4977, 0.0002], ["Ga", 0.663, 0.8308, 0.0015], ["Ga", 0.4989, 0.9993, 0.9997], ["Ga", 0.6606, 0.3277, 0.0011], ["Ga", 0.8326, 0.6604, 0.0009], ["Ga", 0.8292, 0.1626, 0.999], ["N", 0.1652, 0.6644, 0.0141], ["N", 0.3301, 0.9964, 0.0129], ["N", 0.1652, 0.1652, 0.0134], ["N", 0.3338, 0.4977, 0.0139], ["N", 0.4968, 0.833, 0.0144], ["N", 0.4934, 0.3289, 0.014], ["N", 0.6674, 0.6651, 0.0134], ["N", 0.8324, 0.9977, 0.0135], ["N", 0.6649, 0.1636, 0.0141], ["N", 0.831, 0.4919, 0.0139], ["N", 0.9965, 0.8284, 0.0144], ["N", 0.9971, 0.3276, 0.0132], ["Ga", 0.1667, 0.6668, 0.0556], ["Ga", 0.3332, 0.9998, 0.0549], ["Ga", 0.1672, 0.1669, 0.0552], ["Ga", 0.3337, 0.4996, 0.0554], ["Ga", 0.4994, 0.8337, 0.0557], ["Ga", 0.4987, 0.3325, 0.0554], ["Ga", 0.6669, 0.6664, 0.0553], ["Ga", 0.8336, 0.0002, 0.0552], ["Ga", 0.6667, 0.1661, 0.0554], ["Ga", 0.833, 0.4986, 0.0556], ["Ga", 0.9997, 0.8327, 0.0557], ["Ga", 0.9993, 0.3321, 0.0552], ["N", 0.0, 0.5, 0.069], ["N", 0.1667, 0.8333, 0.069], ["N", 0.0, 0.0, 0.069], ["N", 0.1667, 0.3333, 0.069], ["N", 0.3333, 0.6667, 0.069], ["N", 0.3333, 0.1667, 0.069], ["N", 0.5, 0.5, 0.069], ["N", 0.6667, 0.8333, 0.069], ["N", 0.5, 0.0, 0.069], ["N", 0.6667, 0.3333, 0.069], ["N", 0.8333, 0.6667, 0.069], ["N", 0.8333, 0.1667, 0.069], ["Ga", 0.0, 0.5, 0.1108], ["Ga", 0.1667, 0.8333, 0.1108], ["Ga", 0.0, 0.0, 0.1108], ["Ga", 0.1667, 0.3333, 0.1108], ["Ga", 0.3333, 0.6667, 0.1108], ["Ga", 0.3333, 0.1667, 0.1108], ["Ga", 0.5, 0.5, 0.1108], ["Ga", 0.6667, 0.8333, 0.1108], ["Ga", 0.5, 0.0, 0.1108], ["Ga", 0.6667, 0.3333, 0.1108], ["Ga", 0.8333, 0.6667, 0.1108], ["Ga", 0.8333, 0.1667, 0.1108], ["N", 0.1667, 0.6667, 0.1244], ["N", 0.3333, 1.0, 0.1244], ["N", 0.1667, 0.1667, 0.1244], ["N", 0.3333, 0.5, 0.1244], ["N", 0.5, 0.8333, 0.1244], ["N", 0.5, 0.3333, 0.1244], ["N", 0.6667, 0.6667, 0.1244], ["N", 0.8333, 1.0, 0.1244], ["N", 0.6667, 0.1667, 0.1244], ["N", 0.8333, 0.5, 0.1244], ["N", 0.0, 0.8333, 0.1244], ["N", 1.0, 0.3333, 0.1244], ["Ga", 0.1667, 0.6667, 0.1662], ["Ga", 0.3333, 1.0, 0.1662], ["Ga", 0.1667, 0.1667, 0.1662], ["Ga", 0.3333, 0.5, 0.1662], ["Ga", 0.5, 0.8333, 0.1662], ["Ga", 0.5, 0.3333, 0.1662], ["Ga", 0.6667, 0.6667, 0.1662], ["Ga", 0.8333, 1.0, 0.1662], ["Ga", 0.6667, 0.1667, 0.1662], ["Ga", 0.8333, 0.5, 0.1662], ["Ga", 0.0, 0.8333, 0.1662], ["Ga", 1.0, 0.3333, 0.1662], ["N", 0.0, 0.5, 0.1798], ["N", 0.1667, 0.8333, 0.1798], ["N", 0.0, 0.0, 0.1798], ["N", 0.1667, 0.3333, 0.1798], ["N", 0.3333, 0.6667, 0.1798], ["N", 0.3333, 0.1667, 0.1798], ["N", 0.5, 0.5, 0.1798], ["N", 0.6667, 0.8333, 0.1798], ["N", 0.5, 0.0, 0.1798], ["N", 0.6667, 0.3333, 0.1798], ["N", 0.8333, 0.6667, 0.1798], ["N", 0.8333, 0.1667, 0.1798], ["Ga", 0.0, 0.5, 0.2216], ["Ga", 0.1667, 0.8333, 0.2216], ["Ga", 0.0, 0.0, 0.2216], ["Ga", 0.1667, 0.3333, 0.2216], ["Ga", 0.3333, 0.6667, 0.2216], ["Ga", 0.3333, 0.1667, 0.2216], ["Ga", 0.5, 0.5, 0.2216], ["Ga", 0.6667, 0.8333, 0.2216], ["Ga", 0.5, 0.0, 0.2216], ["Ga", 0.6667, 0.3333, 0.2216], ["Ga", 0.8333, 0.6667, 0.2216], ["Ga", 0.8333, 0.1667, 0.2216], ["N", 0.1667, 0.6667, 0.2352], ["N", 0.3333, 1.0, 0.2352], ["N", 0.1667, 0.1667, 0.2352], ["N", 0.3333, 0.5, 0.2352], ["N", 0.5, 0.8333, 0.2352], ["N", 0.5, 0.3333, 0.2352], ["N", 0.6667, 0.6667, 0.2352], ["N", 0.8333, 1.0, 0.2352], ["N", 0.6667, 0.1667, 0.2352], ["N", 0.8333, 0.5, 0.2352], ["N", 0.0, 0.8333, 0.2352], ["N", 1.0, 0.3333, 0.2352], ["H", 0.3333, 1.0, 0.257], ["H", 0.1667, 0.1667, 0.257], ["H", 0.3333, 0.5, 0.257], ["H", 0.5, 0.8333, 0.257], ["H", 0.6667, 0.6667, 0.257], ["H", 0.6667, 0.1667, 0.257], ["H", 0.8333, 0.5, 0.257], ["H", 0.0, 0.8333, 0.257], ["H", 1.0, 0.3333, 0.257], ["O", 0.2481, 0.9819, 0.7974], ["O", 0.7039, 0.154, 0.8328], ["Ta", 0.7029, 0.1293, 0.7917], ["Ta", 0.3099, 0.327, 0.6634], ["O", 0.5104, 0.1582, 0.7342], ["Ta", 0.667, 0.983, 0.939], ["O", 0.0006, 0.7835, 0.9158], ["O", 0.0975, 0.0207, 0.8455], ["O", 0.8124, 0.9219, 0.864], ["O", 0.9868, 0.7092, 0.7329], ["O", 0.3147, 0.5121, 0.834], ["Ta", 0.3622, 0.8555, 0.6618], ["O", 0.6093, 0.2963, 0.9633], ["O", 0.1944, 0.3776, 0.6334], ["O", 0.2226, 0.2393, 0.81], ["O", 0.1674, 0.3516, 0.9608], ["O", 0.125, 0.2532, 0.6775], ["O", 0.6552, 0.3883, 0.6924], ["O", 0.5282, 0.5055, 0.9613], ["Ta", 0.3357, 0.4222, 0.8017], ["O", 0.2196, 0.4479, 0.7744], ["O", 0.327, 0.6493, 0.9622], ["O", 0.7916, 0.9511, 0.9173], ["O", 0.5041, 0.51, 0.7796], ["O", 0.1344, 0.8145, 0.9606], ["Ta", 0.8549, 0.8725, 0.6634], ["O", 0.4926, 0.3916, 0.8255], ["Ta", 0.8104, 0.1329, 0.7113], ["Ta", 0.8971, 0.6178, 0.8412], ["Ta", 0.7869, 0.327, 0.8851], ["O", 0.054, 0.0117, 0.9055], ["O", 0.743, 0.5071, 0.754], ["O", 0.8701, 0.4696, 0.9141], ["Ta", 0.3096, 0.4912, 0.8754], ["O", 0.6978, 0.4093, 0.6354], ["O", 0.8197, 0.9868, 0.6907], ["O", 0.9804, 0.4833, 0.7472], ["O", 0.2392, 0.9643, 0.7375], ["Ta", 0.3794, 0.0702, 0.7675], ["Ta", 0.5426, 0.5176, 0.9223], ["O", 0.6753, 0.2895, 0.7902], ["O", 0.5022, 0.0146, 0.7821], ["O", 0.8359, 0.1927, 0.8795], ["Ta", 0.745, 0.5343, 0.6655], ["O", 0.3845, 0.2542, 0.6897], ["Ta", 0.6271, 0.431, 0.7846], ["Ta", 0.0216, 0.3298, 0.657], ["O", 0.0374, 0.5104, 0.9608], ["O", 0.4332, 0.2524, 0.775], ["Ta", 0.8671, 0.8568, 0.8962], ["O", 0.8366, 0.7079, 0.6375], ["Ta", 0.4582, 0.3137, 0.8611], ["O", 0.7664, 0.5588, 0.812], ["O", 0.3783, 0.5104, 0.6838], ["O", 0.3774, 0.125, 0.8503], ["Ta", 0.5092, 0.6695, 0.6644], ["Ta", 0.0333, 0.3619, 0.7606], ["Ta", 0.1413, 0.9706, 0.9366], ["O", 0.4903, 0.5063, 0.6386], ["Ta", 0.4943, 0.1664, 0.9369], ["O", 0.3202, 0.9916, 0.9169], ["Ta", 0.3279, 0.8175, 0.8978], ["O", 0.0258, 0.9906, 0.9626], ["O", 0.851, 0.623, 0.963], ["O", 0.6324, 0.8404, 0.9632], ["O", 0.4814, 0.984, 0.6355], ["O", 0.8568, 0.7127, 0.8677], ["O", 0.2634, 0.8629, 0.8655], ["O", 0.9928, 0.2266, 0.733], ["O", 0.0648, 0.7545, 0.8268], ["O", 0.712, 0.6805, 0.9146], ["O", 0.6592, 0.1348, 0.691], ["Be", 0.0729, 0.6489, 0.659], ["O", 0.5105, 0.0191, 0.9597], ["O", 0.9077, 0.2726, 0.7887], ["O", 0.6451, 0.349, 0.8674], ["O", 0.1831, 0.7914, 0.6382], ["O", 0.8816, 0.1963, 0.6354], ["O", 0.9212, 0.3126, 0.6902], ["O", 0.6752, 0.8259, 0.6393], ["O", 0.3517, 0.6823, 0.8769], ["O", 0.971, 0.9929, 0.6362], ["O", 0.2658, 0.2913, 0.8656], ["O", 0.0422, 0.5054, 0.6402], ["O", 0.4876, 0.3224, 0.9133], ["O", 0.5144, 0.9028, 0.9103], ["Ta", 0.5204, 0.1896, 0.697], ["Ta", 0.1182, 0.8346, 0.71], ["O", 0.3813, 0.5363, 0.9194], ["O", 0.3774, 0.6926, 0.6376], ["O", 0.9265, 0.598, 0.6743], ["O", 0.9151, 0.4721, 0.8575], ["O", 0.1758, 0.6727, 0.9189], ["Ta", 0.8293, 0.0821, 0.8443], ["Be", 0.8948, 0.559, 0.7449], ["Be", 0.1446, 0.186, 0.8407], ["O", 0.7992, 0.1386, 0.9601], ["O", 0.6864, 0.6758, 0.68], ["O", 0.7286, 0.0986, 0.747], ["O", 0.3191, 0.2107, 0.6351], ["O", 0.4793, 0.8048, 0.6839], ["O", 0.0117, 0.2023, 0.8395], ["Ta", 0.2111, 0.9547, 0.8367], ["O", 0.0093, 0.8841, 0.6868], ["O", 0.6396, 0.1881, 0.9121], ["O", 0.7683, 0.0065, 0.8061], ["Ta", 0.98, 0.6274, 0.9378], ["O", 0.1484, 0.4295, 0.8993], ["Ta", 0.1992, 0.5037, 0.9392], ["O", 0.1834, 0.7312, 0.6875], ["O", 0.3107, 0.1291, 0.9587], ["O", 0.367, 0.0017, 0.6842], ["O", 0.495, 0.505, 0.878]]}, "structure_after_r2scan": {"lattice_angstrom": [[9.567, 5.524, 0.0], [-9.567, 5.524, 0.0], [0.0, 0.0, 46.886]], "sites_fractional": [["Ga", 0.0086, 0.504, 0.5991], ["Ga", 0.1707, 0.8314, 0.5996], ["Ga", 0.0013, 0.0031, 0.5976], ["Ga", 0.1727, 0.3394, 0.5952], ["Ga", 0.3398, 0.6684, 0.5982], ["Ga", 0.3334, 0.1721, 0.5983], ["Ga", 0.5018, 0.5004, 0.5989], ["Ga", 0.6681, 0.8348, 0.5992], ["Ga", 0.5015, 0.003, 0.5974], ["Ga", 0.673, 0.3439, 0.5982], ["Ga", 0.8372, 0.674, 0.5987], ["Ga", 0.8378, 0.1693, 0.5966], ["N", 0.173, 0.6677, 0.5847], ["N", 0.3327, 0.0031, 0.5856], ["N", 0.1655, 0.1683, 0.5838], ["N", 0.3408, 0.5054, 0.5835], ["N", 0.5046, 0.8375, 0.5845], ["N", 0.5033, 0.3359, 0.5846], ["N", 0.6682, 0.6682, 0.585], ["N", 0.8325, 0.0002, 0.5844], ["N", 0.67, 0.173, 0.5859], ["N", 0.8441, 0.5092, 0.5853], ["N", 0.0069, 0.8374, 0.5854], ["N", 0.0028, 0.3378, 0.5837], ["Ga", 0.1675, 0.6666, 0.5432], ["Ga", 0.3324, 0.0002, 0.5435], ["Ga", 0.1663, 0.1664, 0.5426], ["Ga", 0.3352, 0.5016, 0.5425], ["Ga", 0.5009, 0.8335, 0.5431], ["Ga", 0.5003, 0.334, 0.5431], ["Ga", 0.6665, 0.6667, 0.5434], ["Ga", 0.8327, 0.9993, 0.5429], ["Ga", 0.6669, 0.1677, 0.5433], ["Ga", 0.8356, 0.5019, 0.5434], ["Ga", 0.0012, 0.8336, 0.5435], ["Ga", 0.0004, 0.3347, 0.5425], ["N", 0.0, 0.5, 0.5294], ["N", 0.1667, 0.8333, 0.5294], ["N", 0.0, 0.0, 0.5294], ["N", 0.1667, 0.3333, 0.5294], ["N", 0.3333, 0.6667, 0.5294], ["N", 0.3333, 0.1667, 0.5294], ["N", 0.5, 0.5, 0.5294], ["N", 0.6667, 0.8333, 0.5294], ["N", 0.5, 0.0, 0.5294], ["N", 0.6667, 0.3333, 0.5294], ["N", 0.8333, 0.6667, 0.5294], ["N", 0.8333, 0.1667, 0.5294], ["Ga", 0.0, 0.5, 0.4876], ["Ga", 0.1667, 0.8333, 0.4876], ["Ga", 0.0, 0.0, 0.4876], ["Ga", 0.1667, 0.3333, 0.4876], ["Ga", 0.3333, 0.6667, 0.4876], ["Ga", 0.3333, 0.1667, 0.4876], ["Ga", 0.5, 0.5, 0.4876], ["Ga", 0.6667, 0.8333, 0.4876], ["Ga", 0.5, 0.0, 0.4876], ["Ga", 0.6667, 0.3333, 0.4876], ["Ga", 0.8333, 0.6667, 0.4876], ["Ga", 0.8333, 0.1667, 0.4876], ["N", 0.1667, 0.6667, 0.474], ["N", 0.3333, 1.0, 0.474], ["N", 0.1667, 0.1667, 0.474], ["N", 0.3333, 0.5, 0.474], ["N", 0.5, 0.8333, 0.474], ["N", 0.5, 0.3333, 0.474], ["N", 0.6667, 0.6667, 0.474], ["N", 0.8333, 1.0, 0.474], ["N", 0.6667, 0.1667, 0.474], ["N", 0.8333, 0.5, 0.474], ["N", 0.0, 0.8333, 0.474], ["N", 1.0, 0.3333, 0.474], ["Ga", 0.1667, 0.6667, 0.4322], ["Ga", 0.3333, 1.0, 0.4322], ["Ga", 0.1667, 0.1667, 0.4322], ["Ga", 0.3333, 0.5, 0.4322], ["Ga", 0.5, 0.8333, 0.4322], ["Ga", 0.5, 0.3333, 0.4322], ["Ga", 0.6667, 0.6667, 0.4322], ["Ga", 0.8333, 1.0, 0.4322], ["Ga", 0.6667, 0.1667, 0.4322], ["Ga", 0.8333, 0.5, 0.4322], ["Ga", 0.0, 0.8333, 0.4322], ["Ga", 1.0, 0.3333, 0.4322], ["N", 0.0, 0.5, 0.4186], ["N", 0.1667, 0.8333, 0.4186], ["N", 0.0, 0.0, 0.4186], ["N", 0.1667, 0.3333, 0.4186], ["N", 0.3333, 0.6667, 0.4186], ["N", 0.3333, 0.1667, 0.4186], ["N", 0.5, 0.5, 0.4186], ["N", 0.6667, 0.8333, 0.4186], ["N", 0.5, 0.0, 0.4186], ["N", 0.6667, 0.3333, 0.4186], ["N", 0.8333, 0.6667, 0.4186], ["N", 0.8333, 0.1667, 0.4186], ["Ga", 0.0, 0.5, 0.3769], ["Ga", 0.1667, 0.8333, 0.3769], ["Ga", 0.0, 0.0, 0.3769], ["Ga", 0.1667, 0.3333, 0.3769], ["Ga", 0.3333, 0.6667, 0.3769], ["Ga", 0.3333, 0.1667, 0.3769], ["Ga", 0.5, 0.5, 0.3769], ["Ga", 0.6667, 0.8333, 0.3769], ["Ga", 0.5, 0.0, 0.3769], ["Ga", 0.6667, 0.3333, 0.3769], ["Ga", 0.8333, 0.6667, 0.3769], ["Ga", 0.8333, 0.1667, 0.3769], ["N", 0.1667, 0.6667, 0.3632], ["N", 0.3333, 1.0, 0.3632], ["N", 0.1667, 0.1667, 0.3632], ["N", 0.3333, 0.5, 0.3632], ["N", 0.5, 0.8333, 0.3632], ["N", 0.5, 0.3333, 0.3632], ["N", 0.6667, 0.6667, 0.3632], ["N", 0.8333, 1.0, 0.3632], ["N", 0.6667, 0.1667, 0.3632], ["N", 0.8333, 0.5, 0.3632], ["N", 0.0, 0.8333, 0.3632], ["N", 1.0, 0.3333, 0.3632], ["H", 0.3333, 1.0, 0.3414], ["H", 0.1667, 0.1667, 0.3414], ["H", 0.3333, 0.5, 0.3414], ["H", 0.5, 0.8333, 0.3414], ["H", 0.6667, 0.6667, 0.3414], ["H", 0.6667, 0.1667, 0.3414], ["H", 0.8333, 0.5, 0.3414], ["H", 0.0, 0.8333, 0.3414], ["H", 1.0, 0.3333, 0.3414], ["Ga", 0.9989, 0.4953, 0.0006], ["Ga", 0.1605, 0.8279, 1.0], ["Ga", 0.9973, 0.9958, 0.0012], ["Ga", 0.1648, 0.3312, 0.0003], ["Ga", 0.332, 0.6652, 0.0008], ["Ga", 0.3271, 0.1621, 0.9988], ["Ga", 0.4982, 0.4972, 1.0], ["Ga", 0.6614, 0.8302, 0.0018], ["Ga", 0.4973, 0.9993, 0.9994], ["Ga", 0.6593, 0.3275, 0.0002], ["Ga", 0.8316, 0.6599, 0.0005], ["Ga", 0.8276, 0.162, 0.999], ["N", 0.1634, 0.6637, 0.014], ["N", 0.3288, 0.9962, 0.0129], ["N", 0.1646, 0.1654, 0.0136], ["N", 0.3327, 0.4978, 0.0139], ["N", 0.4951, 0.833, 0.0145], ["N", 0.4929, 0.3287, 0.0137], ["N", 0.6661, 0.6643, 0.0133], ["N", 0.8311, 0.9974, 0.0136], ["N", 0.6635, 0.1638, 0.014], ["N", 0.8297, 0.4913, 0.0138], ["N", 0.9951, 0.8278, 0.0145], ["N", 0.9957, 0.3274, 0.0132], ["Ga", 0.1664, 0.6667, 0.0554], ["Ga", 0.333, 0.9997, 0.0548], ["Ga", 0.1672, 0.1671, 0.0552], ["Ga", 0.3335, 0.4998, 0.0553], ["Ga", 0.4989, 0.8338, 0.0556], ["Ga", 0.4987, 0.3325, 0.0551], ["Ga", 0.6669, 0.6663, 0.0552], ["Ga", 0.8334, 0.0003, 0.0552], ["Ga", 0.6664, 0.1663, 0.0551], ["Ga", 0.8328, 0.4984, 0.0553], ["Ga", 0.9995, 0.8325, 0.0555], ["Ga", 0.9991, 0.3323, 0.055], ["N", 0.0, 0.5, 0.069], ["N", 0.1667, 0.8333, 0.069], ["N", 0.0, 0.0, 0.069], ["N", 0.1667, 0.3333, 0.069], ["N", 0.3333, 0.6667, 0.069], ["N", 0.3333, 0.1667, 0.069], ["N", 0.5, 0.5, 0.069], ["N", 0.6667, 0.8333, 0.069], ["N", 0.5, 0.0, 0.069], ["N", 0.6667, 0.3333, 0.069], ["N", 0.8333, 0.6667, 0.069], ["N", 0.8333, 0.1667, 0.069], ["Ga", 0.0, 0.5, 0.1108], ["Ga", 0.1667, 0.8333, 0.1108], ["Ga", 0.0, 0.0, 0.1108], ["Ga", 0.1667, 0.3333, 0.1108], ["Ga", 0.3333, 0.6667, 0.1108], ["Ga", 0.3333, 0.1667, 0.1108], ["Ga", 0.5, 0.5, 0.1108], ["Ga", 0.6667, 0.8333, 0.1108], ["Ga", 0.5, 0.0, 0.1108], ["Ga", 0.6667, 0.3333, 0.1108], ["Ga", 0.8333, 0.6667, 0.1108], ["Ga", 0.8333, 0.1667, 0.1108], ["N", 0.1667, 0.6667, 0.1244], ["N", 0.3333, 1.0, 0.1244], ["N", 0.1667, 0.1667, 0.1244], ["N", 0.3333, 0.5, 0.1244], ["N", 0.5, 0.8333, 0.1244], ["N", 0.5, 0.3333, 0.1244], ["N", 0.6667, 0.6667, 0.1244], ["N", 0.8333, 1.0, 0.1244], ["N", 0.6667, 0.1667, 0.1244], ["N", 0.8333, 0.5, 0.1244], ["N", 0.0, 0.8333, 0.1244], ["N", 1.0, 0.3333, 0.1244], ["Ga", 0.1667, 0.6667, 0.1662], ["Ga", 0.3333, 1.0, 0.1662], ["Ga", 0.1667, 0.1667, 0.1662], ["Ga", 0.3333, 0.5, 0.1662], ["Ga", 0.5, 0.8333, 0.1662], ["Ga", 0.5, 0.3333, 0.1662], ["Ga", 0.6667, 0.6667, 0.1662], ["Ga", 0.8333, 1.0, 0.1662], ["Ga", 0.6667, 0.1667, 0.1662], ["Ga", 0.8333, 0.5, 0.1662], ["Ga", 0.0, 0.8333, 0.1662], ["Ga", 1.0, 0.3333, 0.1662], ["N", 0.0, 0.5, 0.1798], ["N", 0.1667, 0.8333, 0.1798], ["N", 0.0, 0.0, 0.1798], ["N", 0.1667, 0.3333, 0.1798], ["N", 0.3333, 0.6667, 0.1798], ["N", 0.3333, 0.1667, 0.1798], ["N", 0.5, 0.5, 0.1798], ["N", 0.6667, 0.8333, 0.1798], ["N", 0.5, 0.0, 0.1798], ["N", 0.6667, 0.3333, 0.1798], ["N", 0.8333, 0.6667, 0.1798], ["N", 0.8333, 0.1667, 0.1798], ["Ga", 0.0, 0.5, 0.2216], ["Ga", 0.1667, 0.8333, 0.2216], ["Ga", 0.0, 0.0, 0.2216], ["Ga", 0.1667, 0.3333, 0.2216], ["Ga", 0.3333, 0.6667, 0.2216], ["Ga", 0.3333, 0.1667, 0.2216], ["Ga", 0.5, 0.5, 0.2216], ["Ga", 0.6667, 0.8333, 0.2216], ["Ga", 0.5, 0.0, 0.2216], ["Ga", 0.6667, 0.3333, 0.2216], ["Ga", 0.8333, 0.6667, 0.2216], ["Ga", 0.8333, 0.1667, 0.2216], ["N", 0.1667, 0.6667, 0.2352], ["N", 0.3333, 1.0, 0.2352], ["N", 0.1667, 0.1667, 0.2352], ["N", 0.3333, 0.5, 0.2352], ["N", 0.5, 0.8333, 0.2352], ["N", 0.5, 0.3333, 0.2352], ["N", 0.6667, 0.6667, 0.2352], ["N", 0.8333, 1.0, 0.2352], ["N", 0.6667, 0.1667, 0.2352], ["N", 0.8333, 0.5, 0.2352], ["N", 0.0, 0.8333, 0.2352], ["N", 1.0, 0.3333, 0.2352], ["H", 0.3333, 1.0, 0.257], ["H", 0.1667, 0.1667, 0.257], ["H", 0.3333, 0.5, 0.257], ["H", 0.5, 0.8333, 0.257], ["H", 0.6667, 0.6667, 0.257], ["H", 0.6667, 0.1667, 0.257], ["H", 0.8333, 0.5, 0.257], ["H", 0.0, 0.8333, 0.257], ["H", 1.0, 0.3333, 0.257], ["O", 0.2394, 0.9802, 0.7982], ["O", 0.7297, 0.2101, 0.8469], ["Ta", 0.6903, 0.1223, 0.7877], ["Ta", 0.3017, 0.3204, 0.6638], ["O", 0.5014, 0.1576, 0.7346], ["Ta", 0.6637, 0.9794, 0.9395], ["O", 0.9943, 0.7827, 0.9164], ["O", 0.0937, 0.0217, 0.8485], ["O", 0.8091, 0.9287, 0.8657], ["O", 0.9754, 0.6945, 0.7329], ["O", 0.3103, 0.5076, 0.8329], ["Ta", 0.3543, 0.8495, 0.6619], ["O", 0.6095, 0.2966, 0.9623], ["O", 0.1869, 0.3719, 0.6336], ["O", 0.2117, 0.2326, 0.8111], ["O", 0.1642, 0.3515, 0.9611], ["O", 0.1161, 0.2472, 0.6777], ["O", 0.642, 0.382, 0.692], ["O", 0.5199, 0.5018, 0.9611], ["Ta", 0.3329, 0.413, 0.8024], ["O", 0.2142, 0.4341, 0.7739], ["O", 0.3211, 0.6492, 0.9621], ["O", 0.7882, 0.9419, 0.9193], ["O", 0.5049, 0.5057, 0.7793], ["O", 0.1293, 0.8134, 0.9608], ["Ta", 0.8481, 0.8674, 0.663], ["O", 0.4846, 0.3874, 0.8255], ["Ta", 0.8018, 0.1259, 0.7105], ["Ta", 0.8902, 0.6167, 0.842], ["Ta", 0.7797, 0.3186, 0.8815], ["O", 0.0516, 0.0107, 0.9059], ["O", 0.7355, 0.4838, 0.7546], ["O", 0.8592, 0.4689, 0.9131], ["Ta", 0.3051, 0.4929, 0.8756], ["O", 0.6941, 0.4038, 0.6354], ["O", 0.8104, 0.9822, 0.69], ["O", 0.9762, 0.4725, 0.7484], ["O", 0.2251, 0.9529, 0.7371], ["Ta", 0.3631, 0.0615, 0.7675], ["Ta", 0.537, 0.5158, 0.9222], ["O", 0.6588, 0.271, 0.7941], ["O", 0.4869, 0.0047, 0.7801], ["O", 0.8483, 0.1915, 0.8889], ["Ta", 0.7367, 0.5281, 0.6653], ["O", 0.3687, 0.2448, 0.691], ["Ta", 0.6203, 0.4243, 0.7858], ["Ta", 0.0149, 0.325, 0.6568], ["O", 0.031, 0.5069, 0.9605], ["O", 0.4222, 0.2445, 0.7762], ["Ta", 0.8653, 0.8551, 0.8969], ["O", 0.8323, 0.7029, 0.6377], ["Ta", 0.4551, 0.3153, 0.8625], ["O", 0.7614, 0.5526, 0.8117], ["O", 0.3723, 0.5038, 0.6839], ["O", 0.3758, 0.1265, 0.8514], ["Ta", 0.5016, 0.6635, 0.6644], ["Ta", 0.0292, 0.3498, 0.7607], ["Ta", 0.1379, 0.9689, 0.9372], ["O", 0.4863, 0.5017, 0.6386], ["Ta", 0.4911, 0.1659, 0.9361], ["O", 0.3163, 0.9876, 0.9177], ["Ta", 0.3228, 0.8164, 0.8984], ["O", 0.0233, 0.9915, 0.963], ["O", 0.8441, 0.6177, 0.9629], ["O", 0.6245, 0.8369, 0.9639], ["O", 0.4754, 0.9783, 0.6359], ["O", 0.848, 0.7133, 0.8677], ["O", 0.2564, 0.8634, 0.8664], ["O", 0.9797, 0.2123, 0.7328], ["O", 0.0568, 0.7575, 0.8282], ["O", 0.7081, 0.6762, 0.915], ["O", 0.648, 0.1281, 0.6919], ["Be", 0.0644, 0.6425, 0.6592], ["O", 0.5091, 0.0199, 0.9596], ["O", 0.8975, 0.2521, 0.7878], ["O", 0.647, 0.3766, 0.8689], ["O", 0.1756, 0.7865, 0.6383], ["O", 0.8759, 0.1906, 0.6354], ["O", 0.9109, 0.3038, 0.6899], ["O", 0.6689, 0.8215, 0.6392], ["O", 0.3438, 0.6815, 0.8763], ["O", 0.9674, 0.9888, 0.6364], ["O", 0.2609, 0.292, 0.8664], ["O", 0.0357, 0.5012, 0.6402], ["O", 0.4729, 0.3174, 0.9129], ["O", 0.5102, 0.8996, 0.9106], ["Ta", 0.5082, 0.1841, 0.6974], ["Ta", 0.105, 0.8228, 0.71], ["O", 0.3767, 0.5382, 0.9192], ["O", 0.37, 0.6863, 0.6377], ["O", 0.9175, 0.5902, 0.6748], ["O", 0.9236, 0.4835, 0.8588], ["O", 0.17, 0.6715, 0.919], ["Ta", 0.8276, 0.1002, 0.8522], ["Be", 0.8877, 0.5446, 0.7453], ["Be", 0.1387, 0.1851, 0.8426], ["O", 0.7946, 0.135, 0.9605], ["O", 0.6794, 0.6721, 0.6798], ["O", 0.7157, 0.088, 0.7472], ["O", 0.3157, 0.206, 0.6355], ["O", 0.4698, 0.7967, 0.6841], ["O", 0.0054, 0.2032, 0.8413], ["Ta", 0.2059, 0.957, 0.8381], ["O", 0.9951, 0.8742, 0.6874], ["O", 0.6258, 0.1886, 0.9091], ["O", 0.715, 0.0178, 0.8156], ["Ta", 0.9686, 0.6189, 0.9367], ["O", 0.1447, 0.4297, 0.8995], ["Ta", 0.1942, 0.5023, 0.9393], ["O", 0.1742, 0.7223, 0.6875], ["O", 0.3091, 0.1293, 0.9589], ["O", 0.3573, 0.9946, 0.6844], ["O", 0.49, 0.5079, 0.878]]}, "definitions": "The barrier for holes is the channel's valence edge less the insulator's, and that for electrons is the insulator's conduction edge less the channel's. By our own rule, the glass's valence edge passes over one filled level for every 20 anions, which in oxides usually puts it 0.2 to 0.7 eV under the highest, and with nitrogen can put it further. Its conduction edge passes over up to as many empty levels that are spread over fewer than ten atoms.", "run_times": ["r²SCAN and HSE06 on the channel's crystal (4 atoms): 11 s on 16 vCPUs (Intel Xeon).", "melt, quench and vibrations of the glass with PET-MAD, 6 runs (97 atoms): 1,395 to 1,918 s each on 4 vCPUs (AMD EPYC).", "r²SCAN relaxation of the glass in the DFT code, 6 runs (97 atoms): 263 to 558 s each on 16 vCPUs (AMD EPYC, Intel Xeon).", "levels of the glass in the DFT code, once with HSE06 and twice with dielectric-dependent PBE0, 6 runs (97 atoms): 185 to 330 s each on 16 vCPUs (AMD EPYC).", "melt and quench of the insulator on the channel with PET-MAD, 10 runs (281 atoms): 1,075 to 1,841 s each on 16 vCPUs (AMD EPYC).", "r²SCAN relaxation of the stack in the DFT code, 10 runs (371 atoms): 356 to 1,646 s each on 16 vCPUs (Intel Xeon)."]}